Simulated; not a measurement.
{"formula": "NaVSe2", "space_group": "R-3m", "property": "band gap", "method": {"name": "HSE06, without phonons or spin–orbit coupling", "program": "dft", "known_error": "In our tests on 44 magnetic insulators of 3d metals, HSE06 missed the measured gap, mostly an edge of absorption, by 0.7 eV on average, and was usually too wide."}, "notes": ["HSE06 can open a false gap in a magnetic chalcogenide, pnictide or intermetallic compound of V, Cr, Fe, Co or Ni that is really a metal, or make a real gap far too wide: in one of our tests three times the measured one.", "The remaining notes are on the crystal's structure and ground state.", "Without a U, r²SCAN can turn an insulating sulfide or selenide with moments into a metal, as r²SCAN did GaV₄S₈ in our tests, though most such metals had no gap in HSE06 either.", "r²SCAN can give a metal moments that are too large, or that the real one lacks, and can choose the wrong order."], "caution": "The crystal's structure or ground state is in some doubt; see the notes after the results.", "values": {"band_gap_eV": 0.86, "gap_type": "direct", "valence_top_at": "Γ", "conduction_bottom_at": "Γ", "least_direct_gap_eV": 0.86}, "structure": {"cell": {"a": 3.754, "c": 20.597}, "sites": [["Na", "3a", 0, 0, 0], ["V", "3b", 0, 0, 0.5], ["Se", "6c", 0, 0, 0.2361]], "relaxed_in": "r²SCAN", "starting_structure": "a calculated one from the Materials Project"}, "ground_state": {"method": "r²SCAN", "program": "dft", "energy_above_hull_meV_per_atom": 0, "band_gap_eV": 0.0, "magnetic_order": "ferromagnetic", "kind_of_order_is_decided_in_this_method": false}, "notes_on_the_results": {"notes": ["Both edges belong to the majority spin.", "The structure was relaxed as a metal's, since r²SCAN leaves it no gap.", "The remaining notes are on the crystal's structure and ground state.", "The magnetic order is undecided, since an order that lay near or below parallel spins in rougher runs has no final run on this structure.", "A distortion to a lower symmetry strains the crystal by up to 1.4%, which is averaged out in the structure that is given."]}, "run_times": {"this_property": ["HSE06 single point with band energies, 2 runs (4 atoms, 192 k-points, spin-polarised): 47 s (bands at 10 k-points) and 57 s (bands at 5 k-points) on 16 vCPUs (AMD EPYC).", "PBEsol+U single point, 2 runs (4 atoms, 32 k-points, spin-polarised): 5 to 7 s each on 4 vCPUs (AMD EPYC).", "PBEsol+U search for the lowest filling of the orbitals (4 atoms, 32 k-points, spin-polarised, light settings): 16 s on 4 vCPUs (AMD EPYC).", "HSE06 single point with band energies (4 atoms, 192 k-points, bands at 10 k-points, spin-polarised): 4.2 min on 16 vCPUs (AMD EPYC).", "Together these used 98 vCPU-minutes."]}}